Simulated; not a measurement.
{"formula": "YAuSi", "space_group": "P6_3/mmc", "property": "shifts of the vibrations at Γ with pressure", "method": {"name": "harmonic modes at Γ, from force constants by perturbation theory in r²SCAN, in cells with 2% less and more volume, with the shape and atoms relaxed", "program": "The DFT code, with our own scripts for the modes and their slopes", "known_error": "In our only test on a metal, Sb, the slope was nearly twice the measured one, while in 14 insulators without moments, half of 62 measured slopes, all under 10 cm⁻¹ per GPa, were met within 0.4."}, "notes": ["A Grüneisen parameter is −d ln ν/d ln V, and a slope is that times the frequency over the bulk modulus, both at zero pressure and 0 K.", "Under 50 cm⁻¹ neither a Grüneisen parameter nor a slope counts as a value, since a small error in the forces can change them much.", "In our tests, two codes' Grüneisen parameters differed by up to 0.15 for lines above 170 cm⁻¹, and mostly by up to 0.4 for those from 90 to 150, and none under 90 was compared. For a line near 90 cm⁻¹ that pressure softens fast, they were −5.9 and −4.4.", "In our tests on 20 non-magnetic metals in r²SCAN, 1.5 times the k-points along each axis changed the highest line's Grüneisen parameter by 3% or less in 18, and by 10 and 14% in the other two.", "The k-points can move a metal's low modes far: in our tests a denser mesh raised one by half in one metal, and made a large imaginary one real in another.", "The values leave out spin–orbit coupling.", "The remaining notes are on the crystal's structure and ground state.", "A measured crystal that otherwise matches it is reported with a distortion to a lower symmetry, which the calculated one lacks."], "caution": "Some of these results are doubtful; see the notes after them.", "values": {"highest_mode_slope_cm-1_per_GPa": 4.5, "highest_mode_gruneisen_parameter": 1.38, "least_gruneisen_parameter_of_modes_from_50_cm-1": 0.92, "modes": [{"frequency_cm-1": 6, "symmetry": "A2u", "allowed_in": "infrared", "gruneisen_parameter": null, "slope_cm-1_per_GPa": null, "kinetic_energy_and_motion": "Si 58%, Au 29%"}, {"frequency_cm-1": 56, "symmetry": "B1g", "allowed_in": "neither Raman nor infrared", "gruneisen_parameter": 2.2, "slope_cm-1_per_GPa": 1.2, "kinetic_energy_and_motion": "Au 95%"}, {"frequency_cm-1": 70, "symmetry": "E2g", "allowed_in": "Raman", "gruneisen_parameter": 2.7, "slope_cm-1_per_GPa": 1.9, "kinetic_energy_and_motion": "Au 91%"}, {"frequency_cm-1": 116, "symmetry": "E2u", "allowed_in": "neither Raman nor infrared", "gruneisen_parameter": 2.3, "slope_cm-1_per_GPa": 2.7, "kinetic_energy_and_motion": "Y 100%"}, {"frequency_cm-1": 124, "symmetry": "E1u", "allowed_in": "infrared", "gruneisen_parameter": 2.7, "slope_cm-1_per_GPa": 3.4, "kinetic_energy_and_motion": "Y 71%, Au 28%"}, {"frequency_cm-1": 154, "symmetry": "A2u", "allowed_in": "infrared", "gruneisen_parameter": 1.3, "slope_cm-1_per_GPa": 2.0, "kinetic_energy_and_motion": "Y 58%, Si 33%"}, {"frequency_cm-1": 166, "symmetry": "B2u", "allowed_in": "neither Raman nor infrared", "gruneisen_parameter": 3.7, "slope_cm-1_per_GPa": 6.2, "kinetic_energy_and_motion": "Y 100%"}, {"frequency_cm-1": 180, "symmetry": "B1g", "allowed_in": "neither Raman nor infrared", "gruneisen_parameter": 0.92, "slope_cm-1_per_GPa": 1.7, "kinetic_energy_and_motion": "Si 95%"}, {"frequency_cm-1": 316, "symmetry": "E1u", "allowed_in": "infrared", "gruneisen_parameter": 1.42, "slope_cm-1_per_GPa": 4.5, "kinetic_energy_and_motion": "Si 90%; stretches Au–Si"}, {"frequency_cm-1": 326, "symmetry": "E2g", "allowed_in": "Raman", "gruneisen_parameter": 1.38, "slope_cm-1_per_GPa": 4.5, "kinetic_energy_and_motion": "Si 91%; stretches Au–Si"}], "bulk_modulus_GPa": 99, "percent_change_of_axes_for_1_percent_of_volume": {"a": 0.15, "c": 0.7}}, "structure": {"cell": {"a": 4.247, "c": 7.947}, "sites": [["Y", "2a", 0, 0, 0], ["Au", "2c", "1/3", "2/3", 0.25], ["Si", "2d", "1/3", "2/3", 0.75]], "relaxed_in": "r²SCAN", "starting_structure": "a measured one from the Crystallography Open Database"}, "ground_state": {"method": "r²SCAN", "program": "dft", "energy_above_hull_meV_per_atom": 0, "magnetic_order": "none"}, "notes_on_the_results": {"notes": ["In frozen waves, with the same functional and other k-points, the mode nearest to the one at 6 cm⁻¹ lies at 19i, so that frequency is doubtful.", "The line at 6 cm⁻¹ would turn imaginary within the range of volume, so its slope holds only close to the relaxed crystal.", "If it's really a metal, free electrons largely hide the infrared lines.", "The lowest frequency is too near zero to tell whether the crystal would distort, since for such a vibration a real one under 20 cm⁻¹ can't be told from an imaginary one.", "Its harmonic spectrum, by frozen waves, has a mode of 19i cm⁻¹ at Γ, so the crystal may distort at 0 K, and all of this is for the undistorted structure.", "The remaining notes are on the crystal's structure and ground state.", "The crystal's relaxation began in space group P6_3mc with 6 atoms in the primitive cell, and ended within 0.03 Å of the higher symmetry of space group P6_3/mmc."]}, "run_times": {"this_property": ["r²SCAN relaxation in a fixed cell, 5 runs (6 atoms, 1,008 k-points, 1 step): 7 to 9 s each on 16 vCPUs (AMD EPYC), summing to 40 s.", "r²SCAN DFPT Γ-point phonons with their ground state, 3 runs (6 atoms, 1,008 k-points): 2.2 to 2.6 min each on 16 vCPUs (AMD EPYC), summing to 7.1 min.", "Together these used 2.1 vCPU-hours."]}}